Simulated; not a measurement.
{"formula": "KLiTe2", "space_group": "Pnma", "property": "electric field gradients and quadrupole couplings", "method": {"name": "r²SCAN+rVV10", "program": "dft", "known_error": "In our tests on 74 crystals, 83 quadrupole couplings of various elements lay typically 10% from the measured ones, and within 25% four times in five, though small ones can be far off."}, "notes": ["The gradients are for atoms at rest. Vzz is the tensor's principal value of largest size. A coupling is the size of eQVzz/h, for the isotope's tabulated quadrupole moment Q (Stone, IAEA, INDC(NDS)-0833, 2021). A site's number counts its element's sites in the structure's order.", "Spin–orbit coupling is left out, which can move the gradients at and beside Te. In our tests it moved some heavy elements' by next to nothing, and Bi's in Bi₂Se₃ by over half.", "The remaining notes are on the crystal's structure and ground state.", "Without spin–orbit coupling, a narrow gap in r²SCAN+rVV10 of a compound of Sb, Te, Hg or Tl can be too wide as well as too narrow."], "structure": {"cell": {"a": 8.997, "b": 4.987, "c": 11.342}, "sites": [["K", "4c", 0.0845, 0.25, 0.1589], ["Li", "4c", 0.4016, 0.25, 0.9118], ["Te", "4c", 0.1564, 0.25, 0.7348], ["Te", "4c", 0.2199, 0.25, 0.4926]], "relaxed_in": "r²SCAN+rVV10", "starting_structure": "a calculated one from the Alexandria database"}, "values": {"sites": {"K": {"Vzz_1e21_V_per_m2": 0.93, "asymmetry": 0.09, "isotope": "39K", "quadrupole_coupling_size_MHz": 1.36, "highest_NQR_line_MHz": 0.679}, "Li": {"Vzz_1e21_V_per_m2": 0.038, "asymmetry": 0.47, "Vzz_axis": "towards a neighbouring Te", "isotope": "7Li", "quadrupole_coupling_size_MHz": 0.037, "highest_NQR_line_MHz": 0.019}, "Te1": {"Vzz_1e21_V_per_m2": 81.9, "asymmetry": 0.09}, "Te2": {"Vzz_1e21_V_per_m2": 79.0, "asymmetry": 0.01}}}, "ground_state": {"method": "r²SCAN+rVV10", "program": "dft", "energy_above_hull_meV_per_atom": 42, "magnetic_order": "none"}, "run_times": {"this_property": ["r²SCAN+rVV10 single point with electric field gradients (16 atoms, 90 k-points): 12 s on 16 vCPUs (Intel Xeon)."]}}